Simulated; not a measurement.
{"formula": "MnAl12", "space_group": "Im-3", "property": "phonon spectrum", "method": {"name": "harmonic phonons by finite displacements in r²SCAN", "program": "The DFT code for the forces and phonopy 4.13 for the interpolation, with our own scripts for the force constants and sums", "known_error": "In our tests on crystals that r²SCAN makes magnetic metals, the highest optical frequency at Γ, without any longitudinal shift, was typically 4% from the measured one and at worst 19% (12 crystals), but it gave a stable ferromagnet (hcp Co) a large imaginary mode in two programs."}, "notes": ["The force constants are from frozen waves at 3 distinct wavevectors, on a superlattice that is at least 12 Å across.", "The electrons are smeared by 0.15 eV, which weakens any anomaly that comes from the Fermi surface.", "The sums over the modes are given whether or not the crystal survives to each temperature, and leave out anharmonicity, thermal expansion, the electrons' part and the spins' part.", "The k-points can move a metal's low modes far: in our tests a denser mesh raised one by half in one metal, and made a large imaginary one real in another.", "An instability that the Fermi surface causes between the calculated wavevectors could be missed, as could a weak one to a uniform strain.", "The Debye temperature is that of a Debye spectrum with the same mean frequency, and can lie far from the usual one, which rests on the sound waves.", "The dispersion's lines are in the reciprocal axes of the conventional cell, and run from Γ up to the wave that doubles the primitive cell. A point with * is interpolated, which is least sure for the lowest branches, and can make a real mode imaginary.", "The remaining notes are on the crystal's structure and ground state.", "r²SCAN can give a metal moments that are too large, or that the real one lacks, and can choose the wrong order."], "values": {"has_imaginary_modes": false, "highest_frequency_cm-1": 369, "optical_frequencies_at_gamma_cm-1": [165, 165, 165, 190, 190, 190, 195, 195, 195, 207, 207, 207, 224, 224, 224, 228, 228, 228, 247, 247, 247, 249, 260, 260, 299, 299, 299, 330, 330, 337, 337, 337, 344, 344, 344, 364], "frequencies_at_zone_boundary_cm-1": {"N": [110, 116, 126, 136, 166, 171, 172, 173, 185, 189, 191, 195, 197, 211, 214, 216, 227, 232, 232, 237, 242, 248, 252, 254, 264, 270, 291, 295, 301, 305, 306, 311, 322, 329, 331, 351, 354, 355, 356], "H": [139, 139, 139, 161, 161, 161, 162, 162, 162, 185, 185, 185, 205, 205, 221, 221, 221, 240, 240, 247, 247, 247, 257, 283, 298, 298, 298, 304, 304, 304, 304, 304, 304, 306, 306, 338, 338, 338, 369]}, "dispersion_cm-1": {"(ζ, 0, 0)": {"ζ = 0": [0, 0, 0, 165, 165, 165, 190, 190, 190, 195, 195, 195, 207, 207, 207, 224, 224, 224, 228, 228, 228, 247, 247, 247, 249, 260, 260, 299, 299, 299, 330, 330, 337, 337, 337, 344, 344, 344, 364], "ζ = 1/2*": [93, 95, 142, 148, 161, 165, 169, 177, 179, 194, 194, 201, 204, 204, 205, 206, 223, 230, 230, 231, 233, 251, 260, 269, 272, 281, 286, 288, 300, 302, 308, 325, 325, 328, 336, 343, 346, 346, 359], "ζ = 1": [139, 139, 139, 161, 161, 161, 162, 162, 162, 185, 185, 185, 205, 205, 221, 221, 221, 240, 240, 247, 247, 247, 257, 283, 298, 298, 298, 304, 304, 304, 304, 304, 304, 306, 306, 338, 338, 338, 369]}, "(ζ, ζ, 0)": {"ζ = 0": [0, 0, 0, 165, 165, 165, 190, 190, 190, 195, 195, 195, 207, 207, 207, 224, 224, 224, 228, 228, 228, 247, 247, 247, 249, 260, 260, 299, 299, 299, 330, 330, 337, 337, 337, 344, 344, 344, 364], "ζ = 1/4*": [63, 70, 110, 153, 168, 168, 170, 181, 184, 190, 190, 201, 204, 207, 208, 216, 222, 225, 230, 231, 240, 251, 254, 255, 262, 265, 278, 294, 299, 300, 313, 320, 330, 337, 344, 348, 350, 351, 353], "ζ = 1/2": [110, 116, 126, 136, 166, 171, 172, 173, 185, 189, 191, 195, 197, 211, 214, 216, 227, 232, 232, 237, 242, 248, 252, 254, 264, 270, 291, 295, 301, 305, 306, 311, 322, 329, 331, 351, 354, 355, 356]}, "(ζ, ζ, ζ)": {"ζ = 0": [0, 0, 0, 165, 165, 165, 190, 190, 190, 195, 195, 195, 207, 207, 207, 224, 224, 224, 228, 228, 228, 247, 247, 247, 249, 260, 260, 299, 299, 299, 330, 330, 337, 337, 337, 344, 344, 344, 364], "ζ = 1/2*": [136, 136, 136, 144, 144, 144, 152, 152, 185, 185, 185, 221, 221, 221, 223, 232, 232, 232, 236, 236, 253, 253, 253, 261, 264, 264, 264, 276, 276, 276, 322, 322, 322, 329, 329, 350, 362, 362, 362], "ζ = 1": [139, 139, 139, 161, 161, 161, 162, 162, 162, 185, 185, 185, 205, 205, 221, 221, 221, 240, 240, 247, 247, 247, 257, 283, 298, 298, 298, 304, 304, 304, 304, 304, 304, 306, 306, 338, 338, 338, 369]}}, "density_of_states": {"bin_width_cm-1": 20, "percent_of_modes": [0, 0, 0, 1, 1, 2, 3, 5, 8, 10, 10, 11, 7, 8, 7, 7, 8, 9, 1]}, "mean_frequency_cm-1": 241, "mean_frequency_by_element_cm-1": {"Mn": 218, "Al": 243}, "debye_temperature_of_the_mean_frequency_K": 463, "widest_gap_cm-1": 0, "zero_point_energy_meV_per_atom": 44.9, "vibrational_free_energy_meV_per_atom": {"50 K": 45, "100 K": 43, "200 K": 33, "298 K": 13, "600 K": -90, "1000 K": -285}, "vibrational_entropy_J_per_K_mol_atoms": {"50 K": 0.8, "100 K": 4.9, "200 K": 15.5, "298 K": 23.9, "600 K": 40.2, "1000 K": 52.7}, "isochoric_heat_capacity_J_per_K_mol_atoms": {"50 K": 2.5, "100 K": 10.5, "200 K": 19.3, "298 K": 22.1, "600 K": 24.2, "1000 K": 24.7}, "isochoric_specific_heat_at_298_K_J_per_g_K": 0.76, "mean_on_site_force_constant_N_per_m": {"Mn": 162, "Al": 102}, "rms_displacement_along_one_axis_at_298_K_Å": {"Mn": 0.065, "Al": 0.085}, "rms_displacement_along_one_axis_at_0_K_Å": {"Mn": 0.039, "Al": 0.054}}, "structure": {"cell": {"a": 7.457}, "sites": [["Mn", "2a", 0, 0, 0], ["Al", "24g", 0, 0.1868, 0.3042]], "relaxed_in": "r²SCAN", "starting_structure": "a calculated one from the Materials Project"}, "ground_state": {"method": "r²SCAN", "program": "dft", "energy_above_hull_meV_per_atom": 3, "magnetic_order": "antiferromagnetic"}, "notes_on_the_results": {"notes": ["The zone's boundary is listed only where a wave doubles the cell. The softest mode there has 78% of its kinetic energy on Al and 22% on Mn, and moves the atoms mostly across the wavevector.", "The spectrum has no gap wider than 6 cm⁻¹.", "The forces are those of its calculated antiferromagnetic order at 0 K."]}, "run_times": {"this_property": ["r²SCAN single point, 19 runs (spin-polarised): from 16 s (26 atoms, 108 k-points) to 4.2 min (52 atoms, 54 k-points) on 16 vCPUs (AMD EPYC), summing to 55 min.", "phonopy, phonon spectrum and thermal properties from given force constants (13 atoms): 2 s on 4 vCPUs (AMD EPYC).", "phonopy, phonon density of states from given force constants (13 atoms): 1 s on 4 vCPUs (AMD EPYC).", "phonopy, phonon dispersion from given force constants (13 atoms): 2 s on 4 vCPUs (AMD EPYC).", "Together these used 15 vCPU-hours."]}}